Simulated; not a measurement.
{"formula": "BaCaV2O7", "space_group": "Pnma", "property": "surface energy and band edges", "of": {"face": "(0 0 1)", "termination": "O, with O at 0.34 Å and O at 0.45 Å beneath it as cut"}, "method": {"name": "r²SCAN on a slab, with HSE06 for the band edges that are marked so", "program": "dft", "known_error": "In our tests on ten faces, ionisation energies were on average 0.4 eV off in HSE06 and 0.8 in r²SCAN, and up to 1.1 and 1.7 too low (MgO), and seven faces' affinities 0.3 and 0.4 eV off on average, and up to 0.9 and 1.2; the surface energy is untested."}, "notes": ["The band edges are the crystal's own, and leave out the face's states in the gap.", "The cut breaks 8.9 Ba–O (2.66 to 3.01 Å) and 4.5 Ca–O (2.43 Å) bonds per nm², for the two new faces together.", "The slab is bare and stoichiometric. A learned potential (PET-OMat) chose its cut and starting positions, from which r²SCAN relaxed it, with its middle held. A reconstruction may have been missed.", "The remaining notes are on the crystal's structure and ground state.", "In our tests on thirteen oxides of pentavalent V, the gap in r²SCAN was from 13% narrower than the measured one to 30% wider, and more often wider."], "caution": "Some of these results are doubtful; see the notes after them.", "structure": {"cell": {"a": 15.481, "b": 5.786, "c": 7.418}, "sites": [["Ba", "4c", 0.2131, 0.25, 0.1376], ["Ca", "4c", 0.4463, 0.25, 0.3854], ["V", "4c", 0.1436, 0.25, 0.6615], ["V", "4c", 0.441, 0.25, 0.8051], ["O", "4c", 0.0369, 0.25, 0.559], ["O", "4c", 0.2237, 0.25, 0.5135], ["O", "4c", 0.3522, 0.25, 0.9261], ["O", "8d", 0.0587, 0.5197, 0.1596], ["O", "8d", 0.1545, 0.0164, 0.7969]], "relaxed_in": "r²SCAN", "starting_structure": "a calculated one from the Materials Project", "slab": {"atoms": 132, "thickness_A": 22.3, "surface_cell": {"a": 5.79, "b": 15.48, "gamma": 90.0}}}, "values": {"surface_energy_J_per_m2": 0.4, "ionisation_energy_eV": 7.74, "electron_affinity_eV": 4.11, "ionisation_energy_hse06_eV": 8.49, "electron_affinity_hse06_eV": 3.64, "gap_at_face_eV": 3.22, "filled_surface_states_above_valence_top_eV": 0.4, "tensile_surface_stress_averaged_over_directions_N_per_m": 0.4, "outer_atoms_move_out_from_slab_middle_A": {"O": 0.02}}, "ground_state": {"method": "r²SCAN", "program": "dft", "energy_above_hull_meV_per_atom": 0, "magnetic_order": "none"}, "notes_on_the_results": {"notes": ["Relaxing moves Ca atoms by up to 1.0 Å, so the values are of a face that has rearranged, and may no longer end as it was cut."]}, "run_times": {"this_property": ["The learned potential PET-OMat, first guess at the structure, which DFT may not use (44 atoms): 10 s on 4 vCPUs (AMD EPYC).", "The learned potential PET-OMat, screening and relaxations of candidate slabs, 4 runs: from 3.4 min (at most 128 atoms, 1 face) to 18 min (at most 200 atoms, 7 faces) on 16 vCPUs (AMD EPYC), summing to 38 min.", "r²SCAN relaxation in a fixed cell, 8 runs (cell with vacuum): from 31 s (44 atoms, 9 k-points, 6 steps) to 87 s (132 atoms, 3 k-points, 9 steps) on 16 vCPUs (AMD EPYC), summing to 7.2 min.", "r²SCAN single point, 13 runs: from 13 s (44 atoms, 32 k-points) to 1.8 min (132 atoms, 8 k-points, cell with vacuum) on 16 vCPUs, summing to 9.1 min.", "r²SCAN single point, 2 runs (44 atoms): 41 s (24 k-points) and 45 s (6 k-points, cell with vacuum) on 4 vCPUs.", "r²SCAN single point with band energies, 4 runs (cell with vacuum): from 2.1 min (88 atoms, 12 k-points, bands at 22 k-points) to 3.9 min (132 atoms, 8 k-points, bands at 18 k-points) on 16 vCPUs (AMD EPYC), summing to 11 min.", "r²SCAN single point with band energies, 2 runs (44 atoms, bands at 1 k-point): 25 s (8 k-points) and 32 s (18 k-points) on 4 vCPUs (Intel Xeon).", "HSE06 single point with band energies (44 atoms, 8 k-points, bands at 3 k-points): 32 s on 16 vCPUs (AMD EPYC).", "HSE06 single point, 4 runs (cell with vacuum): from 62 s (44 atoms, 6 k-points) to 2.8 min (88 atoms, 3 k-points) on 16 vCPUs (AMD EPYC), summing to 8.3 min.", "Together these used 20 vCPU-hours.", "These runs were for 4 cuts of its faces together."]}}